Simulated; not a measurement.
{"formula": "Pt5InSn", "space_group": "P4/mmm", "property": "Mössbauer parameters", "of": {"nucleus": "119Sn"}, "method": {"name": "r²SCAN", "program": "dft", "known_error": "In our tests its isomer shifts missed 27 measured ones by 0.12 mm/s on average, and its splittings were typically a quarter off, and too large for tin(II)."}, "notes": ["The parameters are for atoms at rest. Velocities are for the γ ray of 23.87 keV. The splitting has the sign of eQVzz, for the excited level's tabulated quadrupole moment Q of −132 mb (Stone, IAEA, INDC(NDS)-0833, 2021).", "The isomer shift is against CaSnO₃ or SnO₂, from the density at the nucleus by a straight line that is fitted to the measured shifts of 27 sites. How well it ranks similar crystals hasn't been tested.", "Spin–orbit coupling is left out, which can move the gradients at and beside Pt, In and Sn. In our tests it moved some heavy elements' by next to nothing, and Bi's in Bi₂Se₃ by over half."], "values": {"sites": {"Sn": {"isomer_shift_mm_per_s": 1.34, "quadrupole_splitting_mm_per_s": 0.44, "Vzz_1e21_V_per_m2": -5.3, "asymmetry": 0, "Vzz_axis": "along c"}}}, "structure": {"cell": {"a": 3.994, "c": 7.691}, "sites": [["Pt", "1a", 0, 0, 0], ["Pt", "4i", 0, 0.5, 0.263], ["In", "1c", 0.5, 0.5, 0], ["Sn", "1b", 0, 0, 0.5]], "relaxed_in": "r²SCAN", "starting_structure": "a calculated one from the Alexandria database"}, "ground_state": {"method": "r²SCAN", "program": "dft", "energy_above_hull_meV_per_atom": 42, "magnetic_order": "none"}, "notes_on_the_results": {"notes": ["By Löwdin's projections, Sn's valence shell holds 1.38 s and 2.76 p electrons, of which the p orbital along the axis of Vzz holds 0.97 electrons, and the two across it 0.89 each on average. These counts move charge from anions to cations, so they compare only between sites with like neighbours, and to about 0.03 electron. In our tests an imbalance of under 0.2 electron followed the gradient poorly. In a few test crystals an s electron was worth about +3.6 mm/s of shift, and a p electron −0.4."]}, "run_times": {"this_property": ["r²SCAN single point with electric field gradients (7 atoms, 3,150 k-points): 14 s on 16 vCPUs (AMD EPYC).", "r²SCAN single point with electric field gradients (7 atoms, 1,452 k-points): 22 s on 4 vCPUs (AMD EPYC).", "r²SCAN single point (7 atoms, 810 k-points): 22 s on 4 vCPUs (AMD EPYC).", "Together these used 6.7 vCPU-minutes."]}}